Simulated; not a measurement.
{"formula": "Ca2LaZn2In2", "space_group": "R-3m", "property": "electric field gradients and quadrupole couplings", "method": {"name": "r²SCAN", "program": "dft", "known_error": "In our tests on 74 crystals, 83 quadrupole couplings of various elements lay typically 10% from the measured ones, and within 25% four times in five, though small ones can be far off."}, "notes": ["The gradients are for atoms at rest. Vzz is the tensor's principal value of largest size. A coupling is the size of eQVzz/h, for the isotope's tabulated quadrupole moment Q (Stone, IAEA, INDC(NDS)-0833, 2021).", "Spin–orbit coupling is left out, which can move the gradients at and beside In. In our tests it moved some heavy elements' by next to nothing, and Bi's in Bi₂Se₃ by over half."], "caution": "Some of these results are doubtful; see the notes after them.", "values": {"sites": {"Ca": {"Vzz_1e21_V_per_m2": 1.11, "asymmetry": 0.0, "isotope": "43Ca", "quadrupole_coupling_size_MHz": 1.1, "highest_NQR_line_MHz": 0.235}, "La": {"Vzz_1e21_V_per_m2": 1.25, "asymmetry": 0.0, "isotope": "139La", "quadrupole_coupling_size_MHz": 6.21, "highest_NQR_line_MHz": 1.33}, "Zn": {"Vzz_1e21_V_per_m2": 7.03, "asymmetry": 0.0, "isotope": "67Zn", "quadrupole_coupling_size_MHz": 20.8, "highest_NQR_line_MHz": 6.23}, "In": {"Vzz_1e21_V_per_m2": 3.64, "asymmetry": 0.0, "Vzz_axis": "along c", "isotope": "115In", "quadrupole_coupling_size_MHz": 67.9, "highest_NQR_line_MHz": 11.3}}}, "structure": {"cell": {"a": 4.733, "c": 29.752}, "sites": [["Ca", "6c", 0, 0, 0.1266], ["La", "3a", 0, 0, 0], ["Zn", "6c", 0, 0, 0.3988], ["In", "6c", 0, 0, 0.2609]], "relaxed_in": "r²SCAN", "starting_structure": "a calculated one from the Alexandria database"}, "ground_state": {"method": "r²SCAN", "program": "dft", "energy_above_hull_meV_per_atom": 63, "magnetic_order": "none"}, "notes_on_the_results": {"notes": ["By Löwdin's projections, In's p orbital along the axis of Vzz holds 1.11 electrons, and the two across it 1.06 each on average. These counts move charge from anions to cations, so they compare only between sites with like neighbours, and to about 0.03 electron. In our tests an imbalance of under 0.2 electron followed the gradient poorly.", "At Ca, La and Zn, a coarser mesh of k-points may change the gradient by up to a quarter, or by 0.04 × 10²¹ V/m² where it is small."]}, "run_times": {"this_property": ["r²SCAN single point with electric field gradients, 2 runs (7 atoms): 11 s (1,323 k-points) and 20 s (2,700 k-points) on 16 vCPUs (AMD EPYC).", "r²SCAN single point (7 atoms, 512 k-points): 22 s on 4 vCPUs (AMD EPYC).", "Together these used 9.7 vCPU-minutes."]}}